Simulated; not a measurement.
{"formula": "C26H36N4O8Zn", "space_group": "P-1", "property": "band gap under pressure", "method": {"name": "r²SCAN+rVV10, from cells of slightly less and more volume with the shape and atoms relaxed, at 0 K", "program": "dft", "known_error": "In our tests of r²SCAN on nine mostly stiff crystals without moments, the gap's dE/d ln V was on average 1.0 eV from the measured one and its dE/dP 7 meV per GPa, though a soft crystal's error per GPa can be many times that."}, "notes": ["Its molecules, chains or layers are only weakly bound to one another, so the modulus, and any slope per GPa, is rough.", "The remaining notes are on the crystal's structure and ground state.", "The gap in r²SCAN+rVV10 is typically 20 to 30% too narrow, by our tests."], "values": {"gap_slope_with_pressure_meV_per_GPa": -202, "gap_slope_with_log_volume_eV": 2.2, "least_direct_gap_slope_with_log_volume_eV": 1.93, "hydrostatic_bulk_modulus_GPa": 10.9}, "structure": {"cell": {"a": 8.058, "b": 7.982, "c": 11.141, "alpha": 89.4, "beta": 77.71, "gamma": 67.07}, "sites": [["N", "2i", 0.1067, 0.7274, 0.051], ["N", "2i", 0.2012, 0.5031, 0.6921], ["H", "2i", 0.0553, 0.3673, 0.3627], ["H", "2i", 0.0552, 0.393, 0.6056], ["H", "2i", 0.0954, 0.1966, 0.7894], ["H", "2i", 0.1676, 0.6065, 0.7574], ["H", "2i", 0.2081, 0.0054, 0.6332], ["H", "2i", 0.2321, 0.6557, 0.5381], ["H", "2i", 0.296, 0.2475, 0.1686], ["H", "2i", 0.2968, 0.0248, 0.4083], ["H", "2i", 0.3039, 0.989, 0.0238], ["H", "2i", 0.3207, 0.6297, 0.8976], ["H", "2i", 0.3191, 0.0479, 0.8834], ["H", "2i", 0.3044, 0.3444, 0.4531], ["H", "2i", 0.3376, 0.274, 0.7405], ["H", "2i", 0.3955, 0.7059, 0.6901], ["H", "2i", 0.4489, 0.3141, 0.9655], ["H", "2i", 0.4554, 0.5277, 0.3301], ["H", "2i", 0.487, 0.2549, 0.5292], ["H", "2i", 0.4772, 0.8793, 0.235], ["Zn", "1a", 0, 0, 0], ["C", "2i", 0.0244, 0.6909, 0.1591], ["C", "2i", 0.0251, 0.505, 0.6736], ["C", "2i", 0.0509, 0.0093, 0.373], ["C", "2i", 0.0852, 0.5211, 0.2062], ["C", "2i", 0.1039, 0.0229, 0.2371], ["C", "2i", 0.1164, 0.0046, 0.5749], ["C", "2i", 0.1668, 0.014, 0.4488], ["C", "2i", 0.2414, 0.3825, 0.1358], ["C", "2i", 0.2557, 0.5928, 0.9833], ["C", "2i", 0.3268, 0.4188, 0.0223], ["C", "2i", 0.3171, 0.5385, 0.5819], ["C", "2i", 0.4087, 0.3753, 0.4861], ["C", "2i", 0.4633, 0.5868, 0.6228], ["O", "2i", 0.027, 0.9096, 0.8178], ["O", "2i", 0.2731, 0.9677, 0.1857], ["O", "2i", 0.2814, 0.9698, 0.943], ["O", "2i", 0.3977, 0.144, 0.7557]], "relaxed_in": "r²SCAN+rVV10", "starting_structure": "a measured one from the Crystallography Open Database"}, "ground_state": {"method": "r²SCAN+rVV10", "program": "dft", "energy_above_hull_meV_per_atom": 127, "band_gap_eV": 3.23, "magnetic_order": "none"}, "notes_on_the_results": {"notes": ["With 2% less and more volume (steps of 0.02 in ln V), and the shape and atoms relaxed, the pressure changes by +0.24 and −0.20 GPa, which is a bulk modulus of 10.9 GPa. Each 1% of volume changes a by 0.34%, b by 0.78% and c by 0.14%, and the angles too.", "The r²SCAN+rVV10 gap changes by −45 meV when squeezed and by +43 meV when stretched, so dE/d ln V is 2.20 eV and dE/dP is −201.6 meV per GPa.", "The least direct gap changes by −39 meV when squeezed and by +38 meV when stretched, so its dE/d ln V is 1.93 eV and its dE/dP is −176.6 meV per GPa.", "The remaining notes are on the crystal's structure and ground state.", "Its volume ends 7% smaller than in the measured structure from which it began. The calculation leaves out thermal and zero-point expansion."]}, "run_times": {"this_property": ["r²SCAN+rVV10 relaxation in a fixed cell, 11 runs (75 atoms, 75 k-points): from 54 s (1 step) to 5.4 min (10 steps) on 16 vCPUs (Intel Xeon), summing to 28 min.", "r²SCAN+rVV10 single point with band energies, 3 runs (75 atoms, 18 k-points): from 18 s to 33 s (both of those: bands at 37 k-points) on 16 vCPUs (Intel Xeon), summing to 79 s.", "Together these used 7.7 vCPU-hours."]}}